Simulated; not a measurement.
{"film": "amorphous In–Ga–Zn oxide (In:Ga:Zn = 4:2:3)", "defect": "one added H", "method": "Plane-wave PAW DFT in VASP 6.6.1, with the potentials In_d, Ga_d_GW, Zn, O and H, at 450 eV, in a periodic amorphous cell of about 72 metal atoms, made self-consistent at the one k-point (¼, ¼, ¼). Each run begins with a rough one in PBEsol, which in a charged cell gives a BRMIX warning, as it starts from neutral atoms. Every run is a single point at a structure that r²SCAN relaxed in our DFT code, in a cell that a learned potential had quenched. A defect's structure is a minimum from a search about one site. It needn't be the lowest there, nor its charge the stable one. The cell has one defect for about 100 O, and a uniform background cancels any charge. Its O are matched to the perfect film's by the least movement, which also names any vacant site, and a distance from the defect is from the nearest of that site and its H. The O K edge is the absorption of X-rays by one O's 1s electron, in the dipole approximation, as the mean of three polarisations. The cell is made self-consistent, without spin, with a whole 1s electron or half of one taken from that O and from the cell, in the meta-GGA r²SCAN or LAK. With that density held, the empty levels are found at four special k-points. A line's energy is its level, plus the cost in total energy of the whole hole in the same functional, plus one constant for each method, which puts crystalline ZnO's highest peak at 537.6 eV, the median of seven published spectra, which span 1.1 eV. Lines are Gaussians, 1 eV wide at half height, and there are no vibrations or excitations of a second electron. Everything is for 528 to 548 eV. The edge is where the cross-section first reaches 0.25 Mb, the mean energy is weighted by it, and a peak is a maximum that stands out by 3% of the highest. An initial-state shift is the depth of r²SCAN's 1s level with no hole, less the mean in the perfect cell. For that, the levels of the half of the atoms that lie furthest from the defect are aligned with the perfect cell's. The O is the hydroxyl's, or at a vacancy the one within 4 Å whose level the vacancy changes most, up or down. It's compared with the O at the same site of the perfect film. A film's spectrum would be the mean over all its O. The initial-state shifts aren't corrected for the charged defect's periodic images or background. In, Ga and Zn count as bonded to O within 2.65, 2.35 and 2.5 Å, and to H within 2.45, 2.2 and 2.25, and H to O within 1.3.", "film's_making": "The film is modelled by 6 cubic, periodic and stoichiometric cells of 168 atoms, with no surface and no hydrogen of their own. A learned potential cooled each from a melt, at 10 K/ps from 1,900 to 700 K, at no pressure. 2 more of this film's cells were dropped for beginning to crystallise. r²SCAN relaxed the cells to zero pressure, though a cube keeps a shear stress of about 1 GPa, and aged them: it put a vacancy (neutral, and +2) or a proton at each O, or a hydride beside each metal atom, relaxed, undid that and relaxed again, and kept any form that was over 0.04 eV lower with no O–O or metal–metal bond. A wider search can still find lower ones. A sputtered or ALD film isn't made so, and its structure may differ.", "known_errors": "At three sites in r²SCAN with a whole hole, a 3×3×3 mesh in place of the four k-points changed the cross-section by 1% on average, and moved the edge and peaks by at most 0.1 eV, though a faint peak can come or go. No larger cell was tried, and no second code has repeated a spectrum.", "lab_check": "Six measured peaks of crystalline β-Ga₂O₃, In₂O₃ and Mg(OH)₂ were compared with our nearest ones. On the scale that we had fixed beforehand, from the highest peaks of ZnO and MgO, r²SCAN's with a whole hole were 1.0 eV off on average, or 30% of the peaks' spacing, which misses our bar of 15%. That matched different peaks of MgO, so after seeing the spectra we set the scale here on ZnO alone. On it the miss is 0.5 eV (15%) with a whole hole in either functional, which is no fresh test. Half a hole does as well on the oxides, but gives no separate first peak in the hydroxide. The heights weren't checked, and we found no measured spectrum of a film like these or of a defect.", "series": "O K edges: added H atoms in amorphous In–Ga–Zn oxide (In:Ga:Zn = 4:2:3)", "cell": {"name": "cell 5, site 96", "atoms_with_no_defect": "In32 Ga16 Zn24 O96", "side_Å": 12.91, "film's_density_g/cm³": 6.04}, "charge": "+1", "hydrogen_is": "a hydroxyl", "atoms_within_4_Å_of_the_defect_or_described_below,_by_their_numbers_in_this_cell,_xyz_in_Å": "H 168: 0.00 0.00 0.00; O 167: 0.89 0.27 -0.33; O 152: -1.61 -0.44 0.47; Zn 61: -0.57 -1.52 1.70; Zn 71: 0.64 2.36 -0.31; Ga 46: -2.10 -0.99 -1.22; O 98: -1.08 0.02 -2.41; O 143: -0.55 2.29 1.21; In 16: 1.00 -0.22 -2.51; In 23: 2.68 -0.58 0.55; Zn 51: -2.27 1.42 0.82; O 91: 1.34 -1.93 1.71; O 110: -0.05 -0.19 3.17; Ga 38: -0.09 1.65 2.81; O 80: 0.93 -2.29 -2.54; O 76: -0.61 3.22 -1.60; O 97: 3.34 0.00 -1.49; O 96: 1.64 1.79 -2.75; O 163: 2.60 2.58 -0.23; O 128: -2.05 -2.83 -1.42; O 136: -3.05 2.12 -0.91; O 84: 0.02 -3.93 0.06; O 153: 2.91 0.18 2.66; In 6: -2.08 1.86 -2.83", "O": "atom 167", "is": "a hydroxyl's O", "neighbours_(and_how_many_O_each_metal_has)": "Zn at 2.10 Å (4 O), In at 2.16 Å (6 O), In at 2.25 Å (6 O); H at 0.989 Å", "from_the_defect_Å": 0.99, "in_the_perfect_film": "Zn at 2.03 Å (4 O), Zn at 2.09 Å (4 O), In at 2.10 Å (6 O), In at 2.20 Å (6 O)", "moved_from_there_Å": 0.21, "initial-state_shift_in_r²SCAN_eV": 0.65, "of_which_the_change_from_the_perfect_film_eV": 0.98, "absorption_in_the_perfect_film": {"cross-section_in_Mb_at_every_0.5_eV_from_528_eV": {"r²SCAN, whole hole": "0.00 0.00 0.00 0.00 0.01 0.03 0.07 0.17 0.34 0.59 0.82 0.92 0.93 0.89 0.80 0.65 0.54 0.57 0.69 0.85 0.98 0.96 0.83 0.72 0.63 0.56 0.51 0.48 0.44 0.38 0.34 0.32 0.28 0.26 0.26 0.26 0.26 0.27 0.28 0.29 0.32", "r²SCAN, half a hole": "0.00 0.00 0.00 0.01 0.03 0.06 0.11 0.20 0.37 0.60 0.81 0.96 0.97 0.91 0.82 0.69 0.61 0.62 0.72 0.97 1.22 1.18 1.04 0.94 0.83 0.73 0.70 0.67 0.57 0.50 0.48 0.40 0.34 0.32 0.31 0.30 0.31 0.32 0.32 0.35 0.36", "LAK, whole hole": "0.00 0.00 0.00 0.00 0.01 0.03 0.08 0.18 0.35 0.60 0.82 0.91 0.92 0.87 0.76 0.60 0.51 0.55 0.68 0.83 0.94 0.89 0.78 0.70 0.63 0.56 0.49 0.45 0.42 0.36 0.33 0.31 0.27 0.26 0.26 0.26 0.26 0.27 0.28 0.29 0.32"}, "peaks_in_eV_(and_Mb)": {"r²SCAN, whole hole": "533.8 (0.93), 538.2 (1.00)", "r²SCAN, half a hole": "533.7 (0.98), 538.1 (1.24)", "LAK, whole hole": "533.8 (0.93), 538.1 (0.94)"}, "edge_eV": {"r²SCAN, whole hole": 531.78, "r²SCAN, half a hole": 531.68, "LAK, whole hole": 531.75}, "mean_energy_eV": {"r²SCAN, whole hole": 538.24, "r²SCAN, half a hole": 538.49, "LAK, whole hole": 538.22}}, "absorption_with_the_defect": {"cross-section_in_Mb_at_every_0.5_eV_from_528_eV": {"r²SCAN, whole hole": "0.00 0.00 0.00 0.00 0.00 0.00 0.00 0.00 0.01 0.05 0.12 0.26 0.46 0.63 0.74 0.82 0.84 0.85 0.84 0.92 1.12 1.22 1.19 1.14 1.10 0.94 0.71 0.60 0.59 0.55 0.45 0.37 0.33 0.32 0.33 0.31 0.27 0.27 0.30 0.32 0.34", "r²SCAN, half a hole": "0.00 0.00 0.00 0.00 0.00 0.00 0.00 0.01 0.03 0.07 0.15 0.29 0.45 0.57 0.65 0.69 0.71 0.70 0.66 0.67 0.76 0.89 1.09 1.31 1.46 1.38 1.13 1.02 0.95 0.83 0.68 0.56 0.49 0.49 0.45 0.37 0.33 0.34 0.35 0.37 0.41", "LAK, whole hole": "0.00 0.00 0.00 0.00 0.00 0.00 0.00 0.00 0.01 0.04 0.11 0.23 0.42 0.61 0.73 0.84 0.86 0.87 0.87 0.93 1.10 1.20 1.16 1.08 1.02 0.90 0.71 0.60 0.58 0.56 0.47 0.37 0.33 0.31 0.32 0.32 0.28 0.27 0.29 0.31 0.33"}, "peaks_in_eV_(and_Mb)": {"r²SCAN, whole hole": "538.5 (1.22)", "r²SCAN, half a hole": "536.1 (0.71), 540.1 (1.47)", "LAK, whole hole": "538.6 (1.20)"}, "edge_eV": {"r²SCAN, whole hole": 533.47, "r²SCAN, half a hole": 533.39, "LAK, whole hole": 533.56}, "mean_energy_eV": {"r²SCAN, whole hole": 539.43, "r²SCAN, half a hole": 540.06, "LAK, whole hole": 539.45}}, "change_from_the_perfect_film_eV": {"edge": {"r²SCAN, whole hole": 1.69, "r²SCAN, half a hole": 1.71, "LAK, whole hole": 1.81}, "mean energy": {"r²SCAN, whole hole": 1.19, "r²SCAN, half a hole": 1.57, "LAK, whole hole": 1.23}}, "run_times": ["r²SCAN ground state, with core levels and field gradients, in VASP, 2 runs (168 to 169 atoms): 657 to 795 s each on 16 vCPUs (AMD EPYC).", "r²SCAN single point with a core hole, and its absorption at that density, in VASP, 2 runs (168 to 169 atoms): 1,588 to 2,061 s each on 16 vCPUs (Intel Xeon).", "r²SCAN single point with half a core hole, and its absorption at that density, in VASP, 2 runs (168 to 169 atoms): 2,250 to 2,512 s each on 16 vCPUs (Intel Xeon).", "LAK single point with a core hole, and its absorption at that density, in VASP, 2 runs (168 to 169 atoms): 2,490 to 2,735 s each on 16 vCPUs (AMD EPYC).", "LAK ground state, with core levels and field gradients, in VASP, 2 runs (168 to 169 atoms): 588 to 897 s each on 16 vCPUs (AMD EPYC)."]}